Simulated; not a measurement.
{"formula": "Hf3PdPt2In2Al", "space_group": "Amm2", "property": "Bader charges", "method": {"name": "r²SCAN, with Bader's analysis of the density", "program": "our DFT code", "known_error": "In our tests on over 100 crystals, our DFT code's and VASP's mean charges of an element differed by 0.01 e in the median, and by about 0.3 e at most, in perchlorates, where our DFT code's match a calculation with all the electrons."}, "notes": ["A Bader charge is not an oxidation state: in a salt it's usually smaller, and in an alloy it also counts how the atoms share the space.", "Our own script averages the atoms' charges, and gives any maximum of the density on a bond between two like atoms of a non-metal or metalloid to those atoms.", "Electrons between the atoms, as in an electride, count as an atom's unless the density has a maximum there.", "The values leave out spin–orbit coupling."], "structure": {"cell": {"a": 3.585, "b": 12.806, "c": 7.277}, "sites": [["Hf", "2a", 0, 0, 0], ["Hf", "4d", 0, 0.1968, 0.3812], ["Pd", "2a", 0, 0, 0.5664], ["Pt", "4e", 0.5, 0.1611, 0.0997], ["In", "4e", 0.5, 0.1313, 0.7201], ["Al", "2b", 0.5, 0, 0.326]], "relaxed_in": "r²SCAN", "starting_structure": "a calculated one from the Open Quantum Materials Database"}, "values": {"mean_charges_e": {"Hf": 1.74, "Pd": -1.99, "Pt": -2.44, "In": -0.01, "Al": 1.65}, "mean_basin_volumes_Å3": {"Hf": 14.2, "Pd": 23.5, "Pt": 27.1, "In": 19.4, "Al": 7.9}}, "ground_state": {"method": "r²SCAN", "program": "our DFT code", "energy_above_hull_meV_per_atom": 1, "magnetic_order": "none"}, "run_times": {"this_property": ["Our DFT code, r²SCAN single point with Bader charges (9 atoms, 540 k-points): 57 s on 4 vCPUs (AMD EPYC)."]}}